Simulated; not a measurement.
{"formula": "La6Bi2SbSe3", "space_group": "C2/m", "property": "electric field gradients and quadrupole couplings", "method": {"name": "r²SCAN+rVV10", "program": "dft", "known_error": "In our tests on 74 crystals, 83 quadrupole couplings of various elements lay typically 10% from the measured ones, and within 25% four times in five, though small ones can be far off."}, "notes": ["The gradients are for atoms at rest. Vzz is the tensor's principal value of largest size. A coupling is the size of eQVzz/h, for the isotope's tabulated quadrupole moment Q (Stone, IAEA, INDC(NDS)-0833, 2021, and for Bi arXiv:2503.19488). A site's number counts its element's sites in the structure's order. The gradients are calculated with harder PAW data than usual, which can change the gradients at elements other than Bi by about a tenth.", "Spin–orbit coupling is left out, which can move the gradients at and beside Bi and Sb. In our tests it moved some heavy elements' by next to nothing, and Bi's in Bi₂Se₃ by over half."], "caution": "Some of these results are doubtful; see the notes after them.", "structure": {"cell": {"a": 19.516, "b": 4.494, "c": 8.946, "beta": 102.89}, "sites": [["La", "4i", 0.1629, 0, 0.5928], ["La", "4i", 0.1685, 0, 0.0736], ["La", "4i", 0.4963, 0, 0.2535], ["Bi", "4i", 0.3333, 0, 0.666], ["Sb", "2a", 0, 0, 0], ["Se", "2c", 0, 0, 0.5], ["Se", "4i", 0.3328, 0, 0.1662]], "relaxed_in": "r²SCAN+rVV10", "starting_structure": "a calculated one from the Alexandria database"}, "values": {"sites": {"La1": {"Vzz_1e21_V_per_m2": 1.04, "asymmetry": 0.06, "isotope": "139La", "quadrupole_coupling_size_MHz": 5.18, "highest_NQR_line_MHz": 1.11}, "La2": {"Vzz_1e21_V_per_m2": 1.06, "asymmetry": 0.27, "isotope": "139La", "quadrupole_coupling_size_MHz": 5.28, "highest_NQR_line_MHz": 1.12}, "La3": {"Vzz_1e21_V_per_m2": 1.14, "asymmetry": 0.39, "isotope": "139La", "quadrupole_coupling_size_MHz": 5.67, "highest_NQR_line_MHz": 1.2}, "Bi": {"Vzz_1e21_V_per_m2": 3.34, "asymmetry": 0.08, "Vzz_axis": "at 53° to its shortest bond (to La)", "isotope": "209Bi", "quadrupole_coupling_size_MHz": 34.0, "highest_NQR_line_MHz": 5.67}, "Sb": {"Vzz_1e21_V_per_m2": 1.83, "asymmetry": 0.17, "isotope": "121Sb", "quadrupole_coupling_size_MHz": 24.1, "highest_NQR_line_MHz": 7.18}, "Se1": {"Vzz_1e21_V_per_m2": -2.48, "asymmetry": 0.22}, "Se2": {"Vzz_1e21_V_per_m2": -2.32, "asymmetry": 0.14}}}, "ground_state": {"method": "r²SCAN+rVV10", "program": "dft", "energy_above_hull_meV_per_atom": 16, "magnetic_order": "none"}, "notes_on_the_results": {"notes": ["At Bi, a coarser mesh of k-points changes the gradient by 9%.", "By Löwdin's projections, Bi's p orbital along the axis of Vzz holds 1.28 electrons, and the two across it 1.27 each on average. These counts move charge from anions to cations, so they compare only between sites with like neighbours, and to about 0.03 electron. In our tests an imbalance of under 0.2 electron followed the gradient poorly.", "At La1, La2, La3, Sb, Se1 and Se2, a coarser mesh of k-points may change the gradient by up to a quarter, or by 0.04 × 10²¹ V/m² where it is small."]}, "run_times": {"this_property": ["r²SCAN+rVV10 single point with electric field gradients, 2 runs (12 atoms, 800 eV cutoff): 64 s (270 k-points) and 2.2 min (588 k-points) on 16 vCPUs (AMD EPYC).", "r²SCAN+rVV10 single point (12 atoms, 270 k-points): 34 s on 16 vCPUs (AMD EPYC).", "Together these used 62 vCPU-minutes."]}}